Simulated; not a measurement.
{"formula": "Y3Ni4Zn2", "space_group": "C2/m", "property": "plasma frequency and Fermi velocity", "method": {"name": "r²SCAN", "program": "The DFT code and BoltzTraP2 26.3.1", "known_error": "In our tests on 28 metals, its plasma frequencies missed the measured ones by 13% in the median and were mostly too high, most of all in the magnets Fe and FeSn, at 1.7 and 2.6 times the measured."}, "notes": ["BoltzTraP2 interpolated the bands from 1014 irreducible k-points. The sums over the Fermi surface are at 300 K, without spin–orbit coupling. The plasma frequency is Drude's, unscreened. All electrons are taken to have one mean free path λ, which isn't calculated. Correlations that make electrons heavier are left out."], "values": {"plasma_frequency_eV": 3.53, "rms_fermi_velocity_1e5_m_per_s": 3.61, "resistivity_times_mean_free_path_1e-16_ohm_m2": 15.2, "lowest_plasma_frequency_eV": 2.75, "highest_plasma_frequency_eV": 4.35, "resistivity_times_mean_free_path_along_best_axis_1e-16_ohm_m2": 10.8, "resistivity_times_mean_free_path_along_worst_axis_1e-16_ohm_m2": 23.4}, "structure": {"cell": {"a": 9.569, "b": 4.089, "c": 8.128, "beta": 98.43}, "sites": [["Y", "2a", 0, 0, 0], ["Y", "4i", 0.3757, 0, 0.6232], ["Ni", "4i", 0.0839, 0, 0.6332], ["Ni", "4i", 0.2672, 0, 0.9169], ["Zn", "4i", 0.3179, 0, 0.2218]], "relaxed_in": "r²SCAN", "starting_structure": "a calculated one from the Alexandria database"}, "ground_state": {"method": "r²SCAN", "program": "dft", "energy_above_hull_meV_per_atom": 15, "magnetic_order": "none"}, "notes_on_the_results": {"notes": ["The plasma frequency is 4.35 eV along b, 3.29 at 6° from c and 2.75 at 6° from the normal to the bc plane, with a root mean square of 3.53. On their own k-mesh, these sums have 0.64 states per eV and atom at the Fermi level.", "The resistivity times λ is 10.8 × 10⁻¹⁶ Ω m² along b, 16.2 at 7° from c and 23.4 at 7° from the normal to the bc plane, with a harmonic mean of 15.2."]}, "run_times": {"this_property": ["r²SCAN single point with band energies, 5 runs (9 atoms, 300 k-points): from 10 s (bands at 134 k-points) to 22 s (bands at 1,014 k-points) on 16 vCPUs (AMD EPYC), summing to 85 s.", "BoltzTraP2, band interpolation and Boltzmann transport, 3 runs (9 atoms, 7 bands): from 3 s (352 irreducible k-points) to 8 s (1,014 irreducible k-points) on 4 vCPUs (AMD EPYC), summing to 15 s.", "Together these used 24 vCPU-minutes."]}}